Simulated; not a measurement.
{"fragment": "Ta(NH2)(HF)F4", "formula": "TaH3NF5", "face": "ε-TaN(10-11)", "about": "Part of a network of reactions for the thermal atomic layer deposition of TaN on itself. The slab was cut from the crystal at rev-vdW-DF2's lattice (a = 5.210, c = 2.913 Å), and is 9.2 Å thick, with its lowest 58% of atoms held and N outermost. In rev-vdW-DF2 it had the lowest surface energy of 12 endings with the film's own formula, of 4 low-index faces that aren't polar, each in its smallest cell. In rev-vdW-DF2's tests of this slab with Cl, CO and an adatom, a finer k-mesh than the energies' moved an energy of adsorption by up to 0.02 eV (0.7%), a wider cell (where the site was the same) by 0.006 eV (0.3%), and more held layers by 0.03 eV (1.1%), where the percentages are of those energies' mean size. Vibrations are taken on a rigid slab, so by the reduced mass the stretch of a bond to one of its N, other than H's, can be a quarter or more too low. The film is taken to be this form of the crystal, though it may grow in another, or be amorphous.", "method": "Plane-wave PAW DFT. rev-vdW-DF2 made the structures and vibrations, from starts that learned potentials proposed, and r²SCAN+rVV10, optB88-vdW and RPBE are single points on those structures. optB88-vdW is close kin to rev-vdW-DF2, so their agreement shows little, and RPBE has no dispersion, so it binds large fragments too weakly. A star marks what is adsorbed. Each fragment is alone in its cell on a clean face, where a film that grows is crowded and rough. Energies are electronic, with no zero-point energy unless they say so. The slab is Ta48N48, with its lowest 56 atoms held, in a cell of 1.12 nm² by 27.5 Å, with a dipole correction. Its k-mesh is 2×2 shifted for structures and 3×3 shifted for energies, which are extrapolated from a Gaussian smearing of 0.2 eV. Each energy had a search for lower electronic states. rev-vdW-DF2's also tested for a magnet, and the other methods have spin only where it found one. Free molecules and solids were relaxed in rev-vdW-DF2 too, in cells and meshes of their own, and each method has one cutoff for them and the slab. Atoms count as bonded within 1.22 times the sum of their covalent radii plus 0.1 Å, and hollows of different stacking aren't told apart. Wavenumbers are with the slab held still, so by the reduced mass the stretch of a bond to one of its atoms is too low, by up to about half where that atom is much the lighter.", "search": "The learned potential PET-MAD relaxed 112 starts, which were made by docking it at random sites. It then tried 96 changes to the lowest. Another learned potential relaxed 144 more starts. DFT relaxed 6 of the proposed structures. Its state came from none of those searches' starts, but from a second search or a saddle's descent.", "known_errors": ["Against 9 binding energies of H, O and small molecules on Ru, Rh and Ir, derived from measurements, the mean absolute error was 0.33 eV (29% of the mean size) in rev-vdW-DF2, 0.49 (43%) in r²SCAN+rVV10, 0.33 (29%) in optB88-vdW and 0.29 (25%) in RPBE. In rev-vdW-DF2, all of them were too strong. RPBE's error is mostly that of NH₃ and two alkanes, which it binds too weakly or not at all. In rev-vdW-DF2, 7 differences between them of over 0.2 eV (0.61 on average) were 25% off, and 100% had the right sign. So rev-vdW-DF2 missed our pass mark (0.2 eV and 25%, with differences under 50% off and 85% right in sign). Trends between faces are barely tested. No measured case had a halogen, a precursor or a large ligand, or was on Mo or a compound.", "In all 26 whole reactions that were checked against tabulated enthalpies (of metal halides, carbonyls and RuO₄), all four methods put the way from the gaseous precursor to the film too far uphill, by a mean 1.6 to 1.9 eV a molecule (47% to 57% of the mean size). Their spread doesn't show this error, and how it's shared among the steps is unknown.", "A random 75 early fragments were searched again, about three times as hard and from another seed. In rev-vdW-DF2 that found a state over 0.1 eV lower (3% of a mean formation energy) in 6 of them, by at most 0.8 eV. The larger ones among them had had about 50 to 65 starts on PET-MAD, where later ones have 112."], "first_starts_that_became_something_else_on_PET-MAD": {"Ta(NH2)F5* + H*": 23, "Ta(NH2)F4* + F* + H*": 17, "Ta(NH2)F4* + HF*": 9, "Ta(NH2)(HF)F3* + F*": 8, "others": 38}, "formation_energy_eV": {"reaction": "Ta(solid) + 5 HF(g) + NH3(g) → Ta(NH2)(HF)F4* + 2.5 H2(g)", "rev-vdW-DF2": -8.89, "r²SCAN+rVV10": -9.84, "optB88-vdW": -9.44, "RPBE": -7.04, "range": "2.80 eV, 32% of their mean size (0.95 eV without RPBE)", "signs": "agree"}, "in_rev-vdW-DF2": {"bonded": "Ta to 1 N and 4 Ta; F to 1 Ta (×2); N to 1 Ta", "bonds_to_the_slab_Å": {"Ta1–N(s)": [2.19], "Ta1–Ta(s)": [2.9, 3.11, 3.42, 3.52], "F5–Ta(s)": [2.1], "F6–Ta(s)": [2.05], "N8–Ta(s)": [2.14]}, "own_bonds_Å": {"Ta1–F2": 2.51, "Ta1–F4": 2.01, "Ta1–F5": 2.15, "Ta1–F6": 2.15, "Ta1–F7": 1.9, "Ta1–N8": 2.26}, "bader_charge_e": -0.88, "bader_charges_e": {"Ta1": 2.38, "F2": -0.72, "F4": -0.7, "F5": -0.73, "F6": -0.71, "F7": -0.66, "N8": -1.25}, "work_function_eV": {"clean": 4.28, "with_it": 4.75}, "d_band_centre_of_the_bonded_atoms_when_clean_eV": 0.9, "largest_move_of_a_slab_atom_Å": 0.17, "wavenumbers_cm-1": "68 73 83 105 114 132 145 168 225 229 253 278 305 323 356 377 417 453 493 503 579 595 663 805 844 872 1490 3256 3349 3432", "poses_and_their_eV_above_it_on_the_structures_mesh": [["Ta to 1 N and 4 Ta; F to 1 Ta (×2); N to 1 Ta", 0.0], ["Ta to 1 N and 4 Ta; F to 1 Ta (×2); N to 1 Ta", 0.14], ["Ta to 1 N and 2 Ta; F to 2 Ta; F to 1 Ta; N to 1 Ta", 0.79], ["Ta to 1 N and 2 Ta; F to 2 Ta; F to 1 Ta; N to 1 Ta", 1.03]], "structure_Å": "Ta1 0.00 0.00 1.50; F2 1.09 -1.57 3.13; H3 0.47 -1.08 3.69; F4 -0.62 0.09 3.40; F5 -2.13 0.20 1.25; F6 -0.91 -1.95 1.48; F7 1.63 0.79 2.05; N8 -0.64 2.16 1.60; H9 0.03 2.65 2.19; H10 -1.55 2.17 2.08; Ta(s) 0.75 0.28 -1.29; Ta(s) -2.67 0.22 -0.78; Ta(s) -0.53 -2.32 -0.50; Ta(s) -0.44 2.79 -0.44; N(s) 1.16 -1.23 0.11"}, "doubts": ["Some of these results are doubtful; see the notes after them."], "notes_on_the_results": {"doubts": ["In DFT 2 of its 6 starts didn't stay whole, and the lowest of those became Ta(NH2)(HF)F3* + F*, so this minimum may be a high and short-lived one, whose energy is no guide to how strongly the face binds it."]}, "run_times": ["a search for a fragment's poses with the learned potential PET-MAD (106 atoms): 975 s on 16 vCPUs (AMD EPYC).", "relaxations with a learned potential, and not DFT (106 atoms): 42 s on one shared H100.", "rev-vdW-DF2 relaxation of a slab, 7 runs (96 to 106 atoms): 72 to 1,378 s each on 16 vCPUs (AMD EPYC, Intel Xeon).", "rev-vdW-DF2 single point on a slab, with a search for lower electronic states, 3 runs (96 to 106 atoms): 88 to 674 s each on 16 vCPUs (AMD EPYC, Intel Xeon).", "r²SCAN+rVV10 single point on a slab, with a search for lower electronic states, 2 runs (96 to 106 atoms): 277 to 280 s each on 16 vCPUs (AMD EPYC).", "optB88-vdW single point on a slab, with a search for lower electronic states, 2 runs (96 to 106 atoms): 127 to 540 s each on 16 vCPUs (Intel Xeon).", "RPBE single point on a slab, with a search for lower electronic states, 2 runs (96 to 106 atoms): 103 to 141 s each on 16 vCPUs (AMD EPYC, Intel Xeon).", "rev-vdW-DF2 force constants of an adsorbate by finite differences in the DFT code, 2 runs (106 atoms): 1,470 to 1,505 s each on 16 vCPUs (Intel Xeon)."]}